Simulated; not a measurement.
{"formula": "BaAlF6", "space_group": "R-3m", "property": "optical response and colour of a metal", "method": {"name": "r²SCAN", "program": "dft", "known_error": "In our tests on 21 metals, its reflectance near 633 nm missed the measured one by 4 percentage points in the median, but by 19 to 28 in copper, TiN and AuAl₂, and in an earlier test by 38 in VN."}, "notes": ["The spectrum is that of independent particles, without local fields or spin–orbit coupling. The free electrons' damping isn't calculated, but taken as 0.1 eV. The transitions between bands are smeared by 0.1 eV, and their lifetimes, which would smooth peaks and dips, are left out.", "A reflectance is a flat surface's at normal incidence, and the colour is that of its mirror reflection in daylight. They and ε are means over polarisations. The film is free-standing and has that mean ε, and the sunlight is AM1.5G. The sphere is far smaller than the wavelength, and a value for a range is a mean over photon energy.", "These are the figures of the magnetic order that is given, and can change much with that order. The plasma energy and colour can be far off if the moments are false.", "The lowest plasmon is taken as the first energy at which ε₁ rises through zero with an ε₂ under 2, or under 5 if that zero is sharp. The strongest peak of energy loss can lie far higher.", "The remaining notes are on the crystal's structure and ground state.", "Without a U, r²SCAN can turn an insulating oxide or halide with moments into a metal.", "r²SCAN can give a metal moments that are too large, or that the real one lacks, and can choose the wrong order."], "caution": "The crystal's structure or ground state is in some doubt; see the notes after the results.", "values": {"unscreened_plasma_energy_of_free_electrons_eV": 0.68, "least_unscreened_plasma_energy_over_polarisations_eV": 0.41, "polarisation_of_plasmon_and_onset": "across c", "lowest_plasmon_eV": 1.56, "interband_onset_eV": null, "width_of_clear_window_above_plasmon_eV": 9.19, "reflectance_percent": {"450 nm": 3, "550 nm": 1, "633 nm": 2, "650 nm": 3}, "permittivity_at_633_nm": {"ε1": 1.0, "ε2": 0.16}, "interband_ε2": {"0.5 eV": 7.8, "0.75 eV": 3.8, "1 eV": 2.6, "1.25 eV": 1.0, "1.5 eV": 0.4, "2 eV": 0.12, "3 eV": 0.42, "5 eV": 0.0}, "colour_CIELAB": {"L*": 11, "a*": 8, "b*": -11, "C*": 14}, "sunlight_absorbed_by_an_opaque_piece_percent": 85, "daylight_through_a_10_nm_film_percent": 99, "width_of_hyperbolic_range_eV": 0.18, "absorption_of_a_small_sphere_in_water_um2_per_um3": {"400 to 700 nm": 2.3, "700 to 1350 nm": 14}, "mean_interband_ε2_from_800_to_2500_nm": 2.6}, "structure": {"cell": {"a": 7.244, "c": 7.151}, "sites": [["Ba", "3a", 0, 0, 0], ["Al", "3b", 0, 0, 0.5], ["F", "18h", 0.1144, 0.8856, 0.6513]], "relaxed_in": "r²SCAN", "starting_structure": "a calculated one from the Alexandria database"}, "ground_state": {"method": "r²SCAN", "program": "dft", "energy_above_hull_meV_per_atom": 81, "magnetic_order": "ferromagnetic", "kind_of_order_is_decided_in_this_method": false}, "notes_on_the_results": {"notes": ["The DFT code chose how many empty bands to sum for the spectrum, and its ε₁ includes the higher ones' part at each photon energy. The spectrum's run starts from the saved density of an earlier SCF, which was checked to have the ground state's energy and moments. That SCF may have taken several tries, with other starts or solvers. Those count in the run's time, but not in its input, iterations or warnings.", "The free electrons' plasma energy is 0.68 eV (0.8 across c and 0.4 along c). The plasmon is given for light polarised across c, where the crystal conducts best. With the transitions between bands, the lowest plasmon lies at 1.56 eV, where that polarisation's ε₁ rises through zero and ε₂, with the free electrons' part, is 0.54. By axis, the lowest plasmons are: 1.56 eV across c and none under 8 eV (a zero at 0.59 eV is too damped) along c.", "Up to 8 eV, the mean ε₂ of the transitions between bands has a local peak of 0.42 at 3.0 eV. For light polarised across c, the ε₂ of the transitions between bands is already over 1 at 0.3 eV, the lowest energy that is looked at, so no onset is given. But it falls under 1 higher up. Counting only energies below 5 eV, it stays there longest from 1.33 eV, and that stretch ends at 10.75 eV. It stays under 1 from the plasmon up to 10.75 eV, which is a clear window of 9.19 eV.", "Between 0.5 and 5 eV, a small sphere of it in water absorbs with its most prominent peak at 1.18 eV, where its cross-section for each volume is 26 μm² per μm³ and ε is −1.9 + 2.0i for the polarisation that absorbs most. The sphere's plasmon needs ε₁ near −3.5 and a small ε₂.", "From 1.20 eV to 1.38 eV the crystal is hyperbolic: ε₁ is negative for one polarisation and positive for another, and in both larger in size than ε₂. The loss matters least at 1.32 eV, where ε is −1.2 + 1.1i across c and 1.4 + 0.14i along c. Its lower end is set by the negative ε₁, and just beyond it ε is −1.9 + 2.0i across c. Its upper end is set by the negative ε₁, and just beyond it ε is −0.79 + 0.80i across c.", "The remaining notes are on the crystal's structure and ground state.", "The magnetic order is undecided, since the lowest states are too close to rank with confidence."]}, "run_times": {"this_property": ["r²SCAN single point with independent-particle optics (8 atoms, 1,008 k-points, k·p interpolation between the k-points, spin-polarised): 10 min on 16 vCPUs (Intel Xeon)."]}}